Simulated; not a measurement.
{"formula": "Ba2Te3O10", "space_group": "C2/m", "property": "elastic stiffness", "method": {"name": "r²SCAN, from the stresses under small strains with the atoms relaxed, at 0 K", "program": "dft", "known_error": "In our tests of r²SCAN on semiconductors and insulators without moments, the bulk modulus was typically 6% from the measured one (167 crystals), and the shear modulus 4%, mostly too high (57)."}, "notes": ["The values leave out spin–orbit coupling."], "caution": "Some of these results are doubtful; see the notes after them.", "values": {"bulk_modulus_GPa": null, "shear_modulus_GPa": null, "young_modulus_GPa": null, "poisson_ratio": null, "elastically_stable": null, "elastic_constants_GPa": null, "density_g_per_cm3": 6.05}, "structure": {"cell": {"a": 18.703, "b": 5.958, "c": 8.649, "beta": 111.46}, "sites": [["Ba", "4i", 0.1209, 0, 0.7309], ["Ba", "4i", 0.2095, 0, 0.3071], ["Te", "4g", 0, 0.2541, 0], ["Te", "4i", 0.3205, 0, 0.9939], ["Te", "4i", 0.4211, 0, 0.5321], ["O", "4e", 0.25, 0.25, 0], ["O", "4h", 0, 0.2922, 0.5], ["O", "4i", 0.0246, 0, 0.1595], ["O", "4i", 0.274, 0, 0.7647], ["O", "4i", 0.3572, 0, 0.2289], ["O", "4i", 0.468, 0, 0.7601], ["O", "8j", 0.1133, 0.2474, 0.0104], ["O", "8j", 0.1475, 0.2657, 0.4998]], "relaxed_in": "r²SCAN", "starting_structure": "a calculated one from the Alexandria database"}, "ground_state": {"method": "r²SCAN", "program": "dft", "energy_above_hull_meV_per_atom": 102, "magnetic_order": "none"}, "notes_on_the_results": {"notes": ["A strain of about 1% moves atoms by up to 0.27 Å, too far for the stresses to be taken as linear in it, so there are no reliable elastic constants. The crystal is very soft along that motion, or unstable. Atoms of the site O6, counting that element's sites in the structure's order, move furthest, one of them roughly along b, under the strain ε₂ = +1%, ε₄ = −1.5% (x along a and y in the plane of a and b).", "A linear fit to the stresses all the same gives, in GPa, C₁₁ = 209, C₁₂ = 43.6, C₁₃ = 43.3, C₂₂ = 172, C₂₃ = 49.3, C₃₃ = 50.3, C₄₄ = −49.8, C₅₅ = 16.3, C₆₆ = 26.4, C₁₅ = 1.7, C₂₅ = 1.9, C₃₅ = −12.0, C₄₆ = 4.9 (atoms relaxed under strains of about 1%, x along a and y in the plane of a and b). By those the crystal would be mechanically unstable, but such a fit can't show that it is. These numbers may be far off, and don't count as results.", "The remaining notes are on the crystal's structure and ground state.", "At its size, the gap in r²SCAN is typically 20 to 40% too narrow, by our tests, and can be under half the real one."]}, "run_times": {"this_property": ["r²SCAN relaxation in a fixed cell for the elastic constants, 8 runs (30 atoms, 135 k-points): from 76 s (7 steps) to 4.7 min (10 steps) on 16 vCPUs (Intel Xeon), summing to 22 min."]}}